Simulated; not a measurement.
{"formula": "ReCl3", "space_group": "R-3m", "property": "relaxed structure and ground state", "method": {"name": "r²SCAN", "program": "VASP 6.6.1", "in_general": "The crystal is relaxed with density functional theory in VASP, a plane-wave PAW code, using r²SCAN, a meta-GGA functional, with spin. DFT starts from a learned potential's guess (PET-MAD or PET-OMat) where that lies near the starting structure, and from the starting structure too where the guess goes far. A few collinear magnetic orders are tried wherever a moment survives, and the relaxation keeps the starting symmetry unless such an order lowers it. All this is at 0 K, for perfectly ordered crystals, without zero-point energy, spin–orbit coupling, a Hubbard U or long-range dispersion forces. VASP gives the energies, forces and stresses, and our own optimiser moves the atoms and the cell, with the stress corrected for the finite cutoff."}, "values": {"volume_Å3_per_atom": 27.62, "density_g_per_cm3": 4.4, "formation_energy_eV_per_atom": -0.876, "cohesive_energy_eV_per_atom": 3.68, "band_gap_eV": 1.11, "least_direct_gap_eV": 1.15, "magnetic_order": "none"}, "structure": {"cell": {"a": 10.265, "c": 21.794}, "sites": [["Re", "18h", 0.0784, 0.9216, 0.2773], ["Cl", "18h", 0.1057, 0.8943, 0.1764], ["Cl", "18h", 0.106, 0.894, 0.3842], ["Cl", "18h", 0.1564, 0.8436, 0.7212]], "relaxed_in": "r²SCAN", "starting_structure": "a measured one from the Crystallography Open Database", "before_relaxation": {"space_group": "R-3m", "cell": {"a": 10.33, "c": 20.36}, "sites": [["Re", "18h", 0.0803, 0.9197, 0.2738], ["Cl", "18h", 0.0957, 0.9043, 0.1622], ["Cl", "18h", 0.1041, 0.8959, 0.3898], ["Cl", "18h", 0.1585, 0.8415, 0.7213]]}}, "measured": ["Measured at an unlisted temperature: a = 10.330 Å and c = 20.360 Å (Cotton and Mague, Inorganic Chemistry 3, 1402, 1964; COD 4343759). The relaxed volume is 5.7% larger. In the measured cell, the relaxed fractional coordinates put the farthest atom 0.34 Å from its measured place. One Re atom's 2 nearest Re in the measured crystal lie at a mean of 2.49 Å, and in the relaxed one the same atoms lie at a mean of 2.41 Å. Either the calculation or the measurement may be at fault, since published coordinates are often much less sure than the cell."], "notes_on_the_results": {"notes": ["Relaxed ReCl₃: space group R-3m, 24 atoms in the primitive cell, 27.62 Å³ per atom, 4.40 g/cm³", "Neighbours: Re has 5 Cl at 2.25 to 2.65 Å and 2 Re at 2.41 Å. Cl1 has 1 Re at 2.25 Å. Cl2 has 2 Re at 2.38 and 2.65 Å (104° apart). Cl3 has 2 Re at 2.41 Å (60° apart).", "The strongest bonds, judged by their lengths, form layers, and the shortest contact between those is Cl–Cl at 3.82 Å.", "DFT ends in this structure both from the starting structure and from a learned potential's guess.", "Formation energy: −0.876 eV per atom, from hcp Re (space group P6_3/mmc) and Cl₂ molecules.", "Cohesive energy: 3.68 eV per atom, from free atoms. The elements' own are Re 7.39, Cl 1.28. These all leave out spin–orbit coupling, which usually lowers a free atom's energy more than a bound one's, and so would probably lower the crystal's cohesive energy by up to about 0.03 eV per atom.", "Magnetism: no moments. No lower state came from starting with parallel or opposed spins.", "Band gap (r²SCAN): 1.11 eV, indirect, from a point near k = (0.35, 0.29, 0.45) to the zone-boundary point k = (0, 0, 1.5). The least direct gap is 1.15 eV, at a point near k = (0.25, 0.5, 0.4). Here k is in the reciprocal axes of the conventional cell."]}, "run_times": {"this_calculation": ["VASP, r²SCAN single point, 4 runs (24 atoms, 9 k-points, light settings): from 3.9 min to 9.5 min (spin-polarised) on 4 vCPUs (AMD EPYC), summing to 28 min.", "The learned potential PET-OMat, finite-difference Hessian to precondition DFT's relaxation, 4 runs (24 atoms): 10 to 12 s each on 4 vCPUs (AMD EPYC), summing to 44 s.", "VASP, r²SCAN relaxation, 4 runs (24 atoms): from 3.1 min (9 k-points, 3 steps) to 13 min (9 k-points, 11 steps) on 16 vCPUs, summing to 32 min.", "VASP, r²SCAN single point with band energies (24 atoms, 3×3×3 k-mesh, bands at 80 k-points): 9.7 min on 16 vCPUs (AMD EPYC).", "Together these used 13 vCPU-hours."]}}